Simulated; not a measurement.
{"formula": "Na3Bi", "space_group": "Fm-3m", "property": "phonon spectrum", "method": {"name": "harmonic phonons by finite displacements in r²SCAN+rVV10", "program": "The DFT code for the forces and phonopy 4.13 for the interpolation, with our own scripts for the force constants and sums", "known_error": "In our tests of r²SCAN on insulators without moments, the highest optical frequency at Γ, without any longitudinal shift, was typically 1.3% from the measured one (91 crystals) and the entropy at 298 K 1.2% (62), with nine in ten within about 6 and 4%, but one soft polar mode was 30% too low."}, "notes": ["The force constants are from frozen waves at 6 distinct wavevectors, on a superlattice that is at least 15 Å across. The softest waves were calculated again with more k-points.", "The band gap in r²SCAN+rVV10 is too small for Born charges, so the LO–TO splitting is left out near Γ, and the top of each band of modes may be too low. So may the highest frequency, and any gap between the bands may be too wide or not be real.", "The sums over the modes are given whether or not the crystal survives to each temperature, and leave out anharmonicity and thermal expansion.", "An instability between the calculated wavevectors could be missed, as could a weak one to a uniform strain.", "The Debye temperature is that of a Debye spectrum with the same mean frequency, and can lie far from the usual one, which rests on the sound waves.", "The dispersion's lines are in the reciprocal axes of the conventional cell, and run from Γ up to the wave that doubles the primitive cell. A point with * is interpolated, which is least sure for the lowest branches, and can make a real mode imaginary. Without the LO–TO splitting, its longitudinal modes may be too low at ζ = 0, and any interpolated point is less sure.", "The vibrations are calculated without spin–orbit coupling, which can shift them with such heavy atoms.", "The remaining notes are on the crystal's structure and ground state.", "Without spin–orbit coupling, the gap in r²SCAN+rVV10 of a compound of Pb, Bi or Po can be far wider than the real one, as it is in PbTe and Bi₂Te₃.", "With spin–orbit coupling a gap in r²SCAN+rVV10 is usually too narrow, so it needn't be nearer the real one than the gap without."], "caution": "Some of these results are doubtful; see the notes after them.", "values": {"has_imaginary_modes": false, "highest_frequency_cm-1": 201, "optical_frequencies_at_gamma_cm-1": [82, 82, 82, 161, 161, 161, 164, 164, 164], "frequencies_at_zone_boundary_cm-1": {"X": [18, 18, 64, 79, 79, 105, 131, 133, 133, 184, 184, 188], "L": [41, 41, 65, 65, 69, 82, 148, 154, 154, 176, 176, 198]}, "dispersion_cm-1": {"(ζ, 0, 0)": {"ζ = 0": [0, 0, 0, 82, 82, 82, 161, 161, 161, 164, 164, 164], "ζ = 1/4*": [26, 26, 27, 76, 76, 98, 155, 155, 159, 165, 170, 170], "ζ = 1/2": [43, 43, 48, 64, 64, 115, 147, 147, 148, 175, 177, 177], "ζ = 3/4*": [31, 31, 60, 73, 73, 111, 137, 138, 138, 182, 182, 185], "ζ = 1": [18, 18, 64, 79, 79, 105, 131, 133, 133, 184, 184, 188]}, "(ζ, ζ, 0)": {"ζ = 0": [0, 0, 0, 82, 82, 82, 161, 161, 161, 164, 164, 164], "ζ = 1/4*": [12, 36, 46, 71, 84, 93, 151, 155, 159, 168, 169, 174], "ζ = 1/2": [19, 45, 63, 73, 81, 84, 140, 148, 154, 167, 177, 195], "ζ = 3/4*": [24, 49, 54, 76, 77, 91, 132, 138, 151, 165, 182, 198], "ζ = 1": [18, 18, 64, 79, 79, 105, 131, 133, 133, 184, 184, 188]}, "(ζ, ζ, ζ)": {"ζ = 0": [0, 0, 0, 82, 82, 82, 161, 161, 161, 164, 164, 164], "ζ = 1/8*": [15, 15, 32, 81, 81, 87, 155, 160, 160, 166, 166, 169], "ζ = 1/4*": [27, 27, 54, 77, 77, 91, 150, 157, 157, 170, 170, 178], "ζ = 3/8*": [36, 36, 62, 70, 70, 89, 147, 155, 155, 174, 174, 192], "ζ = 1/2": [41, 41, 65, 65, 69, 82, 148, 154, 154, 176, 176, 198]}}, "density_of_states": {"bin_width_cm-1": 20, "percent_of_modes": [1, 10, 12, 16, 10, 1, 7, 18, 17, 8, 0]}, "mean_frequency_cm-1": 112, "mean_frequency_by_element_cm-1": {"Na": 131, "Bi": 55}, "debye_temperature_of_the_mean_frequency_K": 215, "widest_gap_cm-1": 16, "branch_groups": [{"branches": 6, "range_cm-1": [0, 115], "kinetic_energy_percent": {"Na": 52, "Bi": 48}}, {"branches": 6, "range_cm-1": [131, 201], "kinetic_energy_percent": {"Na": 98}}], "zero_point_energy_meV_per_atom": 20.8, "vibrational_free_energy_meV_per_atom": {"50 K": 19, "100 K": 12, "200 K": -18, "298 K": -58, "600 K": -228, "1000 K": -512}, "vibrational_entropy_J_per_K_mol_atoms": {"50 K": 8.8, "100 K": 20.0, "200 K": 35.1, "298 K": 44.6, "600 K": 61.8, "1000 K": 74.5}, "isochoric_heat_capacity_J_per_K_mol_atoms": {"50 K": 12.2, "100 K": 19.7, "200 K": 23.4, "298 K": 24.2, "600 K": 24.8, "1000 K": 24.9}, "isochoric_specific_heat_at_298_K_J_per_g_K": 0.348, "mean_on_site_force_constant_N_per_m": {"Na": 26, "Bi": 47}, "rms_displacement_along_one_axis_at_298_K_Å": {"Na": 0.215, "Bi": 0.146}, "rms_displacement_along_one_axis_at_0_K_Å": {"Na": 0.085, "Bi": 0.042}}, "measured": ["Measured on BiNa3 (P63/mmc): standard entropy 160 J/(mol K) (298 K)."], "structure": {"cell": {"a": 7.564}, "sites": [["Na", "4a", 0, 0, 0], ["Na", "8c", 0.25, 0.25, 0.25], ["Bi", "4b", 0.5, 0.5, 0.5]], "relaxed_in": "r²SCAN+rVV10", "starting_structure": "a calculated one from the Materials Cloud three-dimensional crystals database, as copied in the data set Massive Atomic Diversity"}, "ground_state": {"method": "r²SCAN+rVV10", "program": "dft", "energy_above_hull_meV_per_atom": 10, "magnetic_order": "none"}, "notes_on_the_results": {"notes": ["With so small a gap the electrons are smeared by 0.15 eV, as a metal's are, which can put some of them across it.", "The zone's boundary is listed only where a wave doubles the cell. The softest mode there has 50% of its kinetic energy on Bi and 50% on Na, and moves the atoms mostly across the wavevector. Na moves furthest.", "The remaining notes are on the crystal's structure and ground state.", "The crystal lies 10 meV per atom above another structure of this formula, a measured one (COD 1010291) in space group P6_3/mmc."]}, "run_times": {"this_property": ["r²SCAN+rVV10 single point, 2 runs (4 atoms): 6 s (12×12×12 k-mesh) and 8 s (16×16×16 k-mesh) on 4 vCPUs (AMD EPYC).", "r²SCAN+rVV10 single point, 13 runs: from 20 s (4 atoms, 12×12×12 k-mesh) to 1.8 min (16 atoms, 432 k-points) on 16 vCPUs, summing to 13 min.", "phonopy, phonon spectrum and thermal properties from given force constants (4 atoms): 2 s on 4 vCPUs (Intel Xeon).", "phonopy, phonon density of states from given force constants (4 atoms): 2 s on 4 vCPUs (Intel Xeon).", "phonopy, phonon dispersion from given force constants (4 atoms): 2 s on 4 vCPUs (Intel Xeon).", "Together these used 3.5 vCPU-hours."]}}